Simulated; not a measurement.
{"formula": "Ta6O13(TeO3)2", "space_group": "P6_3/m", "property": "point defect", "of": {"defect": "W on Ta's site"}, "method": {"name": "DD-RSH-CAM supercell at one k-point, with the atoms held where r²SCAN+rVV10 left them after a search in PBEsol, and corrected for its size", "program": "VASP 6.6.1, with our DFT code for the band gap and the permittivities, and pydefect 0.10.1 for the correction", "known_error": "Seventeen donors' levels were 0.19 eV from measured ones on average, but the six deeper than 0.1 eV were 0.4 off and the worst 1.7."}, "notes": ["Charges from +1 to −1 were calculated, in a supercell of 162 atoms whose images lie 10.8 Å apart. There, at one mean-value k-point, away from Γ, VASP relaxed 14 defect structures with PBEsol, and then, with r²SCAN+rVV10, the best at each charge that the defect held. A relaxation stops, often at its first step in the second functional, once it is predicted to gain under 4 meV more in the first or 8 meV in the second, and that gain is counted. One that runs out of steps may have up to 50 meV left. The size correction (after Kumagai and Oba) uses a static permittivity of 25 to 31 by axis.", "Where W has a partly filled d or f shell, its levels are less sure, since its structures and spins come from semilocal functionals, and a hybrid too can misplace such a shell.", "Each charge's spin was chosen at a k-point that splits degenerate levels, and in PBEsol unless another came close there, so a higher one may be the true one. Only the nearest neighbours are listed, so longer bonds may be left out.", "The remaining notes are on the crystal's structure and ground state.", "In a wide-gap oxide of Ti, V, Nb, Ta, Mo or W, the gap in r²SCAN+rVV10 is typically 0 to 15% below the measured edge of absorption, by our tests."], "caution": "Some of these results are doubtful; see the notes after them.", "values": {"host_band_gap_eV": 5.29, "stable_charges": [1, 0, -1], "transition_levels": [{"charges": "+1/0", "above_valence_band_eV": 3.3, "below_conduction_band_eV": 1.98}, {"charges": "0/-1", "above_valence_band_eV": 4.11, "below_conduction_band_eV": 1.17}]}, "structure": {"cell": {"a": 6.228, "c": 20.575}, "sites": [["Ta", "12i", 0.0015, 0.3615, 0.1588], ["Te", "4f", "1/3", "2/3", 0.5123], ["O", "4f", "1/3", "2/3", 0.1384], ["O", "4f", "1/3", "2/3", 0.6672], ["O", "6h", 0.036, 0.415, 0.25], ["O", "12i", 0.0007, 0.7536, 0.1567], ["O", "12i", 0.057, 0.6324, 0.561]], "relaxed_in": "r²SCAN+rVV10", "starting_structure": "a guess, made by putting other elements into another crystal's structure, and relaxing or resizing it with learned potentials"}, "ground_state": {"method": "r²SCAN+rVV10", "program": "our DFT code", "energy_above_hull_meV_per_atom": 0, "magnetic_order": "none"}, "notes_on_the_results": {"notes": ["VASP then ran DD-RSH-CAM on three of the defect's structures and on the perfect cell, with the atoms held. Those are the states that were stable in r²SCAN or might become so, with any other spin that lay lowest in PBEsol but that neither of the two could hold, and the hybrid hasn't tested any other charge. The valence-band top is the perfect cell's highest level, moved by r²SCAN's step from its k-point to the true top, and the gap of 5.3 eV is DD-RSH-CAM's by our DFT code. These values leave out spin–orbit coupling, which narrows the ground state's gap by 0.05 eV. DD-RSH-CAM's share of exact exchange falls from 100% at short range to 20% at long range, which is the inverse of the crystal's electronic permittivity, and is half way between at 0.4 Å. Where a band edge is made of d levels whose shell isn't full, DD-RSH-CAM's gap can be far too wide: by 1 to 3 eV in the monoxides from MnO to NiO (Liu et al., 2020, J. Phys.: Condens. Matter 32, 015502). In our tests it is 0.7 eV too wide in TiO₂, whose shell is empty, and in LiCoO₂, whose cobalt has no moment, it is 6.5 eV where HSE06 gives 4.2.", "As the Fermi level rises through the gap, the defect's charge goes from +1 to 0, then −1. (+1/0) lies 3.30 eV above the valence-band top and 1.98 eV below the conduction-band bottom. (0/−1) lies 4.11 eV above the valence-band top and 1.17 eV below the conduction-band bottom.", "Counting from the valence-band top, the study from r²SCAN+rVV10's energies, in HSE06's gap of 4.3 eV, has (+1/0) at 3.17 eV; (0/−1) at 3.65 eV. That puts (+1/0) 1.16 eV and (0/−1) 0.69 eV below HSE06's conduction-band bottom.", "At a charge of +1, it has 6 O at 1.82 to 2.01 Å, where Ta had 6 O at 1.90 to 2.05 Å. At a charge of 0, with one unpaired electron and 79% of the atoms' spin on one W, it has 6 O at 1.80 to 2.04 Å, where Ta had 6 O at 1.90 to 2.05 Å. At a charge of −1, with two unpaired electrons and 77% of the atoms' spin on one W, it has 7 O at 1.94 to 2.29 Å, where Ta had 7 O at 1.90 to 2.45 Å.", "At a charge of −1, DD-RSH-CAM leaves a force of 1.9 eV/Å, net of any in the perfect cell, on an atom, so that state might gain up to some tenths of an eV by relaxing."]}, "run_times": {"this_property": ["Our DFT code, r²SCAN DFPT permittivity and Born charges with their ground state (54 atoms, 32 k-points, further k-points of its own for the field's response): 42 s on 16 vCPUs (AMD EPYC).", "Our DFT code, RPA@r²SCAN dielectric matrix at one q-point with its ground state (54 atoms, 4 k-points, 2,883 empty bands, 100 eV screening cutoff): 4.9 min on 16 vCPUs (AMD EPYC).", "Our DFT code, DD-RSH-CAM single point (54 atoms, 9 k-points): 2.5 min on 16 vCPUs (AMD EPYC).", "Our DFT code, DD-RSH-CAM's screened stand-in single point with band energies (54 atoms, 9 k-points, bands at 3 k-points): 3.1 min on 32 vCPUs (AMD EPYC).", "Our DFT code, r²SCAN single point, 2 runs (54 atoms): 13 s (32 k-points) and 17 s (72 k-points) on 16 vCPUs.", "Our DFT code, r²SCAN single point with band energies, 4 runs (54 atoms): from 15 s (50 k-points, bands at 4 k-points) to 25 s (32 k-points, bands at 25 k-points) on 16 vCPUs (AMD EPYC), summing to 86 s.", "Our DFT code, HSE06 single point with band energies (54 atoms, 9 k-points, bands at 3 k-points): 2.7 min on 32 vCPUs (AMD EPYC).", "Our DFT code, r²SCAN DFPT Γ-point phonons, permittivity and Born charges with their ground state (54 atoms, 32 k-points, further k-points of its own for the field's response): 5.2 min on 16 vCPUs (AMD EPYC).", "pydefect, finite-size charge corrections, 14 runs: 2 to 3 s each on 4 vCPUs, summing to 36 s.", "Its runs, timed or not, include those on the perfect crystal, and the semilocal search for the defect's structures."]}}